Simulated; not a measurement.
{"title": "Selective deposition: Hf(MeCp)₂Me(OMe) [methoxo(methyl)bis(methylcyclopentadienyl)hafnium] on a layer of the inhibitor AcOH [acetic acid] on bare Cu(111)", "layer": {"each_molecule_binds_by": "AcOH → C₂H₃O₂* + ½ H₂", "molecules_in_the_full_cell": 10, "molecules_per_nm2": 6.7, "note": "The layer is taken as given here, whether or not it would form and last at a process's temperature."}, "notation": "A star marks what is bound to the surface, and an inhibitor's group is written as its formula in square brackets.", "series": [{"series": "Selective deposition: Hf(MeCp)₂Me(OMe) [methoxo(methyl)bis(methylcyclopentadienyl)hafnium] on a layer of AcOH [acetic acid] on each surface", "what_changes": "the surface"}, {"series": "Selective deposition: each precursor on a layer of AcOH [acetic acid] on bare Cu(111)", "what_changes": "the precursor"}, {"series": "Selective deposition: Hf(MeCp)₂Me(OMe) [methoxo(methyl)bis(methylcyclopentadienyl)hafnium] on a layer of each inhibitor on bare Cu(111)", "what_changes": "the inhibitor"}], "method": {"slab": "The slab was cut from the bulk crystal, with 4 atomic layers. The lowest 2 are held at the bulk's places. Its pattern was then repeated in a wider cell. Learned potentials proposed the layer's packing. For this record DFT relaxed all but the 54 held atoms of the slab's 178 (Cu₁₀₈C₂₀H₃₀O₂₀), in a periodic cell of 13.08 by 13.08 Å at 120° (1.48 nm²) that is 30 Å high. Those atoms and that height are the full layer's.", "dft": "Plane-wave PAW DFT, with a cutoff of 540 eV (around which the plane waves fade out), a 2×2 mesh of k-points shifted from Γ by 0.5 and 0.5 of a step, Gaussian smearing of 0.2 eV and a dipole correction. Each gas is one molecule in a box, at the same cutoff. Structures were converged on r²SCAN+rVV10's own forces, to 0.05 eV/Å, or at worst 0.1, unless a doubt says otherwise, by our optimiser, in which a learned potential only chooses the next point. Each energy is then a single point with a search for lower electronic states, magnetic ones included. The values in optB88-vdW and rev-vdW-DF2 are such single points on r²SCAN+rVV10's structures, and not those methods' own minima or saddles.", "search": "The structures were proposed by the potential PET-MAD (PET-MAD-S 1.6, learned from r²SCAN without spin), with D3(BJ) added. For binding, the whole precursor was dropped on the layer from up to 26 starts, and the lowest were briefly annealed with the layer. A reaction's own start counts as bound too, unless the potential's way in to it has a hump that would hinder it. A lower start behind such a hump is noted, or listed as a reaction if it binds by over 1.8 eV. Each search's energies count from the lowest, in DFT, of a few forms of the layer alone, among them any lower one that it had itself made. These reactions were searched, unless a note says otherwise: the sort that is fastest on the clean face and up to two others, at the roomiest places that the layer leaves, and the likeliest of a few sorts of attack on the inhibitor. For each, the precursor was lowered into the layer from up to 26 starts, held with its bonds half made, and annealed. The lowest structures were climbed to saddles, or scanned along those bonds. Where the top was low, the precursor was also drawn back out by stages, to look for a higher point on its way in. DFT then converged the best path's top and its products, but didn't follow the path between them. A saddle has a negative curvature in DFT along the reacting bonds, and may have soft unstable motions besides. Where none was reached, the top is a structure that springs held, without the springs' energy, which can lie above or below the true saddle. Where the way in has a top too, the values are for the one whose free energy at 500 K is estimated to be higher, and each rate takes whichever is higher by its own method and temperature. One search or more was repeated with springs that keep the face's reacting atoms or the attacked inhibitor in place, as its first path had strayed. That can also bar a real path, such as one that pulls an atom out of the face. A second learned potential also annealed some of the best structures, and its structure is used where DFT found that clearly lower. A lower pose or path, or another reaction altogether, may exist.", "warnings": "The optimiser's points go through the program's interface for dynamics, which can warn of a trajectory's energy whenever the search jumps to an unrelated structure. A real change of electronic state at a given structure shows against its single point, and is then listed as a doubt.", "states": "All of these are r²SCAN+rVV10's, unless a key names another method. An atom's number is its place in the cell, and a bonded neighbour is any atom within about 1.3 times the sum of the covalent radii, which at a saddle can be a mere contact. Energies count from the surface before the step, with any arriving gas far away. Atoms' moments are Hirshfeld's. The dipole is the whole cell's, and is positive where its positive end is on top. The room above a site is the mean distance to the inhibitors' nearest heavy atom from points 1.5, 3 and 4.5 Å above it, each counted up to 6 Å. Positions are those of the precursor and the atoms that hold it, with the vacuum along +z.", "rates": "Rates are by transition-state theory, from each named method's energies on r²SCAN+rVV10's structures, with a value for each temperature. The spread is the range of the methods' logarithms. rev-vdW-DF2 and optB88-vdW are close kin, so their agreement shows little. Gases are ideal, with their translation, rigid rotation, symmetry number and spin. Estimated vibrations come from a rule of ours, which turns a gas's rigid motions into soft vibrations and is fitted to calculated ones, so their prefactors are only typical ones. On 919 calculated states, most of them outside that fit, it misses the free energy's thermal part by 12% on average (about 13-fold in a rate at 280 °C), and by far more with bulky ligands, so it's shifted to match a like calculated state where there is one. For a bulky precursor that is bonded or reacting on an insulator's layer, that shift instead comes from fits of ours to how tightly its structure is held, made on about 4,000 calculated states. With each face left out in turn, they miss those states' thermal part by 5% on average (about threefold in a rate at 250 °C). They're less sure in the most crowded states, and at a top that is no saddle. On a conductor's layer the same fits are used, and are less sure, since they were made on insulators. They're corrected there by half of their mean miss on the clean face, for that precursor or else for others. Every site is taken to cover 0.2 nm², to match the calculated one, to ignore its neighbours and to trap each molecule that strikes it while it's empty. Desorption follows from that by detailed balance. “At once” marks a constant over kT/h, about 10¹³ s⁻¹, where this theory fails and no spread is given. A reaction's rate is how fast an unreacted site is converted for good, if that were its only reaction. A product can fall back until its by-product leaves, or until a further step uses it up, which is assumed to take a second. Only the time that a site spends unreacted is counted, so a rate can exceed that step's. The rate includes the wait for a molecule, so it can't exceed the collisions, and methods that all reach that limit may still differ on the barrier. Tunnelling, other conformers and a weakly bound molecule's free gliding are left out, so the spread isn't the whole error. These are single steps on an ideal face, and not rates of growth."}, "known_errors": ["This method's transition states missed our check against measurements: r²SCAN+rVV10 put 18 of 19, mostly of small molecules on silicon and metals, lower against the gas than experiments do, and was off by 0.38 eV on average (76% of their mean size, or 3.7 decades in a rate at 250 °C), and rev-vdW-DF2 by 0.30 eV (59%). A second check judged r²SCAN+rVV10's mean errors by pass marks that we fixed beforehand. Its measurements are mostly of small molecules, and its desorptions mostly of weakly bound ones, near 200 K. The 55 free-energy barriers to desorption from metals were 22% off, mostly too high, which passes, but is no better than guessing one value for all (rev-vdW-DF2 was 30% off, mostly too low, and misses). Without Au and Ag r²SCAN+rVV10's error is 32%, which would miss. The 31 on bare oxides and graphite were 18% off, which passes (rev-vdW-DF2 was 29% off, and misses). The 20 prefactors of desorption were 1.5 decades off, mostly too high, which only just passes, but is no better than guessing one value for all. The 16 free-energy barriers to a first reaction on metals were 26% off, mostly too low, which misses (rev-vdW-DF2 was 26% off, mostly too low, and misses). The 14 free-energy barriers to a layer's decomposition on metals were 51% off, mostly too high, which misses, and is no better than guessing one value for all (rev-vdW-DF2 was 50% off, and misses). The worst was four times too high, in a perfect layer that left its fragments no free site, and 3 more layers gave no value. The 10 chances that a precursor reacts at a collision were 4.2 decades off, too high in 8, which misses, and is no better than guessing one value for all (rev-vdW-DF2 was 4.0 decades off, too high in 8, and misses). About half of those references are our estimates from the dose that saturates a face, whereas the calculation is for its best site. The 12 chances that H₂ or CH₄ reacts at a collision with a metal were 1.6 decades off, too high in 12, which passes (rev-vdW-DF2 was 1.0 decades off, too high in 10, and passes). The 43 full layers' densities were 27% off, which misses. On metals the outcome was right for 42 of 43 molecules that react on heating, and 18 of 27 that leave whole, which misses. Another 5 of its slowest cases hadn't ended. No rate was checked for a precursor of Mo, Ru or Hf, on a native oxide, or for any precursor on a layer.", "The layer is one packing in a small periodic cell, on an ideal slab, and a missing molecule repeats in every cell. A real layer has a range of gaps, and boundaries and dirt, and can spread aside to make room. A co-reactant can also change it, as by hydrolysing a silane's remaining ligands. So these numbers don't say whether a real film grows. No barrier in a layer has been checked against a measurement.", "Forty cases on layers were searched again, from another seed and with twice the effort. In r²SCAN+rVV10, 76 bound states moved by 0.06 eV on average (5% of the binding), and three were lower by 0.2 to 0.9 eV. 126 reactions' tops moved by 0.15 eV (13% of their mean distance from the gas's level): 12 were lower by 0.2 to 1.3 eV, and 14 higher by 0.2 to 1.0. So the fastest rate at 250 °C moved over a hundredfold on 17 of 75 faces. Both searches share their potentials and their rules for sites, and can miss the same path.", "Outside the rates, energies are electronic ones, extrapolated to no smearing, with no zero-point, thermal or entropy terms and no spin–orbit coupling. They hold for this slab and coverage, and the slab's size wasn't varied for this case.", "These are calculated steps on ideal slabs, and no forecast of whether or where a film grows, even where the methods agree. A rule that we built on such steps called 22 of 50 published cases of selective deposition rightly (44%), where always saying “no selectivity” gets 25."], "on_the_full_layer": {"the_layer_alone": {"room_above_the_roomiest_site_Å": 1.8, "work_function_eV": 3.41, "dipole_e_Å": 1.24}, "binding": {"value": {"quantity": "adsorption energy of the whole precursor, which is negative where it binds", "eV": {"r²SCAN+rVV10": -0.6, "optB88-vdW": -0.8, "rev-vdW-DF2": -0.52}, "agreement": "The slab's 3 methods with dispersion agree on the sign, and span 0.28 eV, or 47% of r²SCAN+rVV10's value."}, "held_by": "no bond or hydrogen bond, going by distances", "shortest_distances_Å": {"its O to an inhibitor's H": 2.62}, "height_of_its_Hf_above_the_undisturbed_layer's_highest_heavy_atom_Å": 3.9, "bader_charge_of_the_bound_molecule_e": 0.0}, "reactions": [{"sort": "scission of its Hf–Me bond", "equation": "Hf(MeCp)₂Me(OMe) → Hf(MeCp)₂(OMe)* + Me*"}, {"sort": "an attack at the O that anchors the inhibitor, with a ligand going to the face's Cu", "equation": "[C₂H₃O₂]* + Hf(MeCp)₂Me(OMe) → Me* + [C₂H₃O₂]Hf(MeCp)₂(OMe)*", "outcome": "DFT converged a saddle.", "doubts": ["Its way in between the inhibitors wasn't followed all the way from the gas, and may have a higher point.", "Some of these results are doubtful; see the notes after them."], "values": [{"quantity": "energy of the saddle, from the layer and the gas apart", "eV": {"r²SCAN+rVV10": 1.97, "optB88-vdW": 1.79, "rev-vdW-DF2": 2.25}, "agreement": "The slab's 3 methods with dispersion agree on the sign, and span 0.46 eV, or 23% of r²SCAN+rVV10's value."}, {"quantity": "barrier, from the bound precursor to the saddle", "eV": {"r²SCAN+rVV10": 2.57, "optB88-vdW": 2.59, "rev-vdW-DF2": 2.77}, "agreement": "The slab's 3 methods with dispersion span 0.20 eV, or 8% of r²SCAN+rVV10's value."}, {"quantity": "reaction energy with all the products on the surface, from the layer and the gas apart", "eV": {"r²SCAN+rVV10": -0.83, "optB88-vdW": -1.04, "rev-vdW-DF2": -0.84}, "agreement": "The slab's 3 methods with dispersion agree on the sign, and span 0.21 eV, or 25% of r²SCAN+rVV10's value."}], "states": [{"state": "the reaction's top", "energy_eV": 1.97, "lengths_Å": {"Hf179–O132": 2.21, "Hf179–C206": 2.53, "C206–Cu89": 2.26}, "height_of_its_Hf_above_the_undisturbed_layer's_highest_heavy_atom_Å": 1.5, "bonded_neighbours_Å": {"Cu89": "C206 2.26, Cu94 2.44, Cu93 2.48, Cu88 2.63, Cu99 2.63, Cu107 2.81", "O132": "C131 1.26, Hf179 2.21", "Hf179": "O211 2.00, O132 2.21, 11 C at 2.48 to 2.71", "C206": "H209 1.08, H207 1.09, H208 1.09, Cu89 2.26, Hf179 2.53"}, "bader_charges_e": {"Cu89": 0.39, "O132": -1.3, "Hf179": 2.38, "C206": -0.49}, "work_function_eV": 3.43, "dipole_e_Å": 1.23}, {"state": "the products on the surface", "energy_eV": -0.83, "lengths_Å": {"Hf179–O132": 2.02, "Hf179–C206": 6.77, "C206–Cu89": 2.31}, "height_of_its_Hf_above_the_undisturbed_layer's_highest_heavy_atom_Å": 4.0, "bonded_neighbours_Å": {"Cu89": "C206 2.31, 9 Cu at 2.43 to 2.57", "O132": "C131 1.32, Hf179 2.02", "Hf179": "O211 1.94, O132 2.02, 10 C at 2.50 to 2.56", "C206": "H209 1.10, H208 1.10, H207 1.10, Cu94 2.07, Cu93 2.26, Cu89 2.31"}, "bader_charges_e": {"Cu89": 0.2, "O132": -1.29, "Hf179": 2.4, "C206": -0.42}, "work_function_eV": 2.98, "dipole_e_Å": 1.6}], "positions_Å": {"the reaction's top": "Cu88 5.11 3.81 12.28; Cu89 7.39 4.83 13.09; Cu93 7.23 2.55 12.13; Cu94 9.35 3.76 12.09; Cu99 9.37 6.23 12.08; Cu107 5.21 6.25 12.03; C131 8.77 1.32 15.38; O132 8.88 2.15 16.33; Hf179 8.01 3.67 17.68; C180 9.52 3.16 19.79; C181 9.40 4.57 19.83; C182 8.88 5.35 21.00; C183 9.99 5.07 18.64; C184 10.46 3.98 17.87; C185 10.18 2.80 18.61; H186 9.18 2.49 20.55; H187 8.94 6.42 20.83; H188 9.48 5.12 21.88; H189 7.84 5.10 21.23; H190 10.04 6.11 18.37; H191 10.93 4.03 16.90; H192 10.41 1.79 18.31; C193 6.46 2.72 19.48; C194 5.53 3.43 18.69; C195 4.67 4.55 19.19; C196 5.53 2.85 17.40; C197 6.40 1.74 17.42; C198 6.99 1.65 18.70; H199 6.68 2.92 20.51; H200 4.82 5.47 18.63; H201 4.87 4.75 20.24; H202 3.61 4.28 19.10; H203 4.97 3.17 16.53; H204 6.62 1.12 16.58; H205 7.71 0.92 19.02; C206 7.83 4.36 15.25; H207 8.89 4.26 15.00; H208 7.18 3.52 15.02; H209 7.42 5.35 15.33; C210 7.15 6.65 18.66; O211 7.27 5.52 17.87; H212 8.11 7.19 18.75; H213 6.80 6.42 19.67; H214 6.43 7.35 18.22"}, "notes_on_the_results": {"doubts": ["Its saddle wasn't followed down to the reactants and the products.", "Its product is a neutral HfC₁₅H₂₀O₃ with no bond to the face or the layer, which could desorb. That wasn't calculated, so its rate isn't that of anything's staying, and leaves out any escape before that product falls back."]}}], "not_searched": ["The clean face's reaction Hf(MeCp)₂Me(OMe) → C₁₄H₁₉HfO* + H*, by C–H scission wasn't searched here."], "rates": {"celsius": [150, 250, 350], "gas_pressure_Pa": 10, "log10_collisions_with_a_site_per_second": [4.1, 4.1, 4.0], "the_whole_molecule": {"vibrations": "estimated", "entropy_of_adsorption_J_per_mol_K_at_250_C_and_1_bar": -209, "desorption": {"log10_rate_constant_per_second": {"r²SCAN+rVV10": ["at once", "at once", "at once"], "rev-vdW-DF2": ["at once", "at once", "at once"], "optB88-vdW": [10.6, 12.2, "at once"]}}, "log10_share_of_sites_taken_if_it_did_not_react": {"r²SCAN+rVV10": [-8.8, -10.0, -10.8], "rev-vdW-DF2": [-9.8, -10.8, -11.5], "optB88-vdW": [-6.5, -8.1, -9.2], "spread": [3.3, 2.7, 2.3]}}, "reactions": [{"equation": "Hf(MeCp)₂Me(OMe) → Hf(MeCp)₂(OMe)* + Me*"}, {"equation": "[C₂H₃O₂]* + Hf(MeCp)₂Me(OMe) → Me* + [C₂H₃O₂]Hf(MeCp)₂(OMe)*, where the inhibitor's group is in square brackets", "vibrations": "estimated", "over_its_transition_state_from_the_bound_molecule": {"log10_prefactor_per_second_at_250_C": 10.1, "arrhenius_activation_energy_eV_at_250_C": {"r²SCAN+rVV10": 2.53, "rev-vdW-DF2": 2.73, "optB88-vdW": 2.55}, "log10_rate_constant_per_second": {"r²SCAN+rVV10": [-20.0, -14.3, -10.3], "rev-vdW-DF2": [-22.3, -16.1, -11.9], "optB88-vdW": [-20.2, -14.4, -10.5], "spread": [2.3, 1.8, 1.6]}}, "log10_reverse_rate_constant_per_second": {"r²SCAN+rVV10": [-22.0, -15.7, -11.3], "rev-vdW-DF2": [-25.5, -18.5, -13.7], "optB88-vdW": [-22.4, -16.0, -11.6], "spread": [3.5, 2.8, 2.4]}, "log10_chance_that_a_colliding_molecule_reacts_before_it_leaves": {"r²SCAN+rVV10": [-33.0, -28.4, -25.2], "rev-vdW-DF2": [-36.3, -31.0, -27.4], "optB88-vdW": [-30.8, -26.6, -23.7], "spread": [5.5, 4.4, 3.7]}, "log10_rate_per_site_per_second_if_it_were_the_only_reaction": {"r²SCAN+rVV10": [-28.9, -24.3, -21.1], "rev-vdW-DF2": [-32.2, -26.9, -23.4], "optB88-vdW": [-26.7, -22.5, -19.6], "spread": [5.5, 4.4, 3.8]}}]}}, "on_the_layer_with_one_molecule_missing": {"the_layer_alone": {"room_above_the_roomiest_site_Å": 2.8, "work_function_eV": 3.36, "dipole_e_Å": 1.28}, "binding": {"doubts": ["Some of these results are doubtful; see the notes after them."], "value": {"quantity": "adsorption energy of the whole precursor, which is negative where it binds", "eV": {"r²SCAN+rVV10": -0.77, "optB88-vdW": -0.89, "rev-vdW-DF2": -0.58}, "agreement": "The slab's 3 methods with dispersion agree on the sign, and span 0.31 eV, or 40% of r²SCAN+rVV10's value."}, "held_by": "no bond or hydrogen bond, going by distances", "shortest_distances_Å": {"its H to an inhibitor's O": 2.41}, "height_of_its_Hf_above_the_undisturbed_layer's_highest_heavy_atom_Å": 3.6, "bader_charge_of_the_bound_molecule_e": 0.01, "notes_on_the_results": {"doubts": ["The search moved inhibitors by up to 1.7 Å across the face, and the energies include that. No barrier to those moves was calculated, so the layer may block more than this shows."]}}, "reactions": [{"sort": "scission of its Hf–Me bond", "equation": "Hf(MeCp)₂Me(OMe) → Hf(MeCp)₂(OMe)* + Me*"}, {"sort": "an attack at the O that anchors the inhibitor, with a ligand going to the face's Cu", "equation": "[C₂H₃O₂]* + Hf(MeCp)₂Me(OMe) → Me* + [C₂H₃O₂]Hf(MeCp)₂(OMe)*", "outcome": "DFT converged a saddle. On the way in between the inhibitors, the potential found no hump that lay above both its own top of the reaction and a level 1.1 eV under the gas.", "doubts": ["Some of these results are doubtful; see the notes after them."], "values": [{"quantity": "energy of the saddle, from the layer and the gas apart", "eV": {"r²SCAN+rVV10": 0.53, "optB88-vdW": 0.5, "rev-vdW-DF2": 0.92}, "agreement": "The slab's 3 methods with dispersion agree on the sign, and span 0.42 eV, or 79% of r²SCAN+rVV10's value."}, {"quantity": "barrier, from the bound precursor to the saddle", "eV": {"r²SCAN+rVV10": 1.3, "optB88-vdW": 1.4, "rev-vdW-DF2": 1.5}, "agreement": "The slab's 3 methods with dispersion span 0.20 eV, or 15% of r²SCAN+rVV10's value."}, {"quantity": "reaction energy with all the products on the surface, from the layer and the gas apart", "eV": {"r²SCAN+rVV10": -1.06, "optB88-vdW": -1.14, "rev-vdW-DF2": -0.83}, "agreement": "The slab's 3 methods with dispersion agree on the sign, and span 0.31 eV, or 29% of r²SCAN+rVV10's value."}], "states": [{"state": "the reaction's top", "energy_eV": 0.53, "lengths_Å": {"Hf172–O139": 2.36, "Hf172–C199": 2.48, "C199–Cu83": 2.33}, "height_of_its_Hf_above_the_undisturbed_layer's_highest_heavy_atom_Å": 0.9, "bonded_neighbours_Å": {"Cu83": "C199 2.33, 9 Cu at 2.45 to 2.68", "O139": "C138 1.24, Hf172 2.36", "Hf172": "O204 1.98, O139 2.36, 11 C at 2.45 to 2.71", "C199": "H200 1.08, H202 1.09, H201 1.09, Cu83 2.33, Hf172 2.48"}, "bader_charges_e": {"Cu83": 0.16, "O139": -1.3, "Hf172": 2.37, "C199": -0.5}, "work_function_eV": 3.35, "dipole_e_Å": 1.29}, {"state": "the products on the surface", "energy_eV": -1.06, "lengths_Å": {"Hf172–O139": 2.03, "Hf172–C199": 4.95, "C199–Cu83": 2.13}, "height_of_its_Hf_above_the_undisturbed_layer's_highest_heavy_atom_Å": 2.1, "bonded_neighbours_Å": {"Cu83": "C199 2.13, 9 Cu at 2.44 to 2.53", "O139": "C138 1.31, Hf172 2.03", "Hf172": "O204 1.93, O139 2.03, 10 C at 2.49 to 2.55", "C199": "H202 1.09, H201 1.10, H200 1.10, Cu83 2.13, Cu94 2.18, Cu82 2.22"}, "bader_charges_e": {"Cu83": 0.16, "O139": -1.29, "Hf172": 2.39, "C199": -0.42}, "work_function_eV": 2.66, "dipole_e_Å": 1.86}], "positions_Å": {"the reaction's top": "Cu83 -1.51 2.55 12.42; C138 -1.61 6.28 15.03; O139 -1.78 5.23 15.66; Hf172 -1.98 3.38 17.10; C173 -3.84 3.92 18.77; C174 -4.39 2.77 18.17; C175 -4.75 1.52 18.90; C176 -4.58 3.07 16.80; C177 -4.21 4.40 16.57; C178 -3.74 4.94 17.79; H179 -3.58 4.01 19.82; H180 -5.83 1.35 18.86; H181 -4.47 1.60 19.96; H182 -4.26 0.65 18.49; H183 -4.95 2.41 16.03; H184 -4.25 4.90 15.61; H185 -3.34 5.94 17.96; C186 -0.85 4.67 19.12; C187 -0.47 3.32 19.31; C188 -0.73 2.53 20.55; C189 0.30 2.95 18.19; C190 0.38 4.05 17.30; C191 -0.31 5.12 17.91; H192 -1.44 5.26 19.81; H193 -0.27 1.54 20.50; H194 -1.80 2.38 20.74; H195 -0.32 3.05 21.42; H196 0.73 1.97 18.03; H197 0.84 4.07 16.33; H198 -0.43 6.11 17.50; C199 -1.73 2.70 14.73; H200 -1.76 1.62 14.71; H201 -2.64 3.24 14.49; H202 -0.77 3.20 14.60; C203 -1.69 0.40 18.32; O204 -1.98 1.42 17.43; H205 -2.09 0.59 19.32; H206 -0.61 0.24 18.43; H207 -2.12 -0.55 17.97"}, "notes_on_the_results": {"doubts": ["Its saddle wasn't followed down to the reactants and the products."]}}], "not_searched": ["The clean face's reaction Hf(MeCp)₂Me(OMe) → C₁₄H₁₉HfO* + H*, by C–H scission wasn't searched here."], "rates": {"celsius": [150, 250, 350], "gas_pressure_Pa": 10, "log10_collisions_with_a_site_per_second": [4.1, 4.1, 4.0], "the_whole_molecule": {"vibrations": "estimated", "entropy_of_adsorption_J_per_mol_K_at_250_C_and_1_bar": -209, "desorption": {"log10_prefactor_per_second_at_250_C": 18.8, "arrhenius_activation_energy_eV_at_250_C": {"r²SCAN+rVV10": 0.66, "optB88-vdW": 0.78}, "log10_rate_constant_per_second": {"r²SCAN+rVV10": [10.9, 12.4, "at once"], "rev-vdW-DF2": ["at once", "at once", "at once"], "optB88-vdW": [9.4, 11.2, 12.4]}}, "log10_share_of_sites_taken_if_it_did_not_react": {"r²SCAN+rVV10": [-6.8, -8.3, -9.4], "rev-vdW-DF2": [-9.1, -10.2, -10.9], "optB88-vdW": [-5.3, -7.2, -8.4], "spread": [3.8, 3.0, 2.5]}}, "reactions": [{"equation": "Hf(MeCp)₂Me(OMe) → Hf(MeCp)₂(OMe)* + Me*"}, {"equation": "[C₂H₃O₂]* + Hf(MeCp)₂Me(OMe) → Me* + [C₂H₃O₂]Hf(MeCp)₂(OMe)*, where the inhibitor's group is in square brackets", "vibrations": "estimated", "over_its_transition_state_from_the_bound_molecule": {"log10_prefactor_per_second_at_250_C": 10.3, "arrhenius_activation_energy_eV_at_250_C": {"r²SCAN+rVV10": 1.26, "rev-vdW-DF2": 1.46, "optB88-vdW": 1.36}, "log10_rate_constant_per_second": {"r²SCAN+rVV10": [-4.7, -1.8, 0.1], "rev-vdW-DF2": [-7.1, -3.8, -1.5], "optB88-vdW": [-5.8, -2.7, -0.6], "spread": [2.4, 2.0, 1.6]}}, "log10_reverse_rate_constant_per_second": {"r²SCAN+rVV10": [-7.1, -3.5, -1.1], "rev-vdW-DF2": [-9.1, -5.1, -2.4], "optB88-vdW": [-7.8, -4.1, -1.5], "spread": [2.0, 1.6, 1.3]}, "log10_chance_that_a_colliding_molecule_reacts_before_it_leaves": {"r²SCAN+rVV10": [-15.6, -14.2, -13.3], "rev-vdW-DF2": [-20.3, -18.1, -16.5], "optB88-vdW": [-15.3, -14.0, -13.1], "spread": [5.0, 4.1, 3.4]}, "log10_rate_per_site_per_second_if_it_were_the_only_reaction": {"r²SCAN+rVV10": [-11.5, -10.2, -9.3], "rev-vdW-DF2": [-16.2, -14.0, -12.5], "optB88-vdW": [-11.1, -9.9, -9.0], "spread": [5.1, 4.1, 3.5]}}]}}, "run_times": ["annealing of the layer with the learned potential PET-MAD and D3(BJ), 2 runs (171 to 178 atoms): 677 to 1,304 s each on 16 vCPUs (AMD EPYC).", "search for the precursor's poses on the layer with the learned potential PET-MAD and D3(BJ), 2 runs (207 to 214 atoms): 1,221 to 1,844 s each on 16 vCPUs (AMD EPYC).", "search for the precursor's reaction in the layer with the learned potential PET-MAD and D3(BJ), 5 runs (207 to 214 atoms): 4,988 to 6,606 s each on 16 vCPUs (AMD EPYC).", "r²SCAN+rVV10 relaxation of a molecule in the DFT code, with the learned potential PET-MAD choosing the steps (36 atoms): 74 s on 16 vCPUs (AMD EPYC).", "r²SCAN+rVV10 single point of a molecule in the DFT code, with a search for lower electronic states (36 atoms): 57 s on 16 vCPUs (AMD EPYC).", "r²SCAN+rVV10 relaxation, with the learned potential PET-MAD choosing the steps, 19 runs (171 to 214 atoms): 133 to 2,060 s each on 16 vCPUs (AMD EPYC, Intel Xeon).", "anneals by molecular dynamics, and relaxations with a learned potential, and not DFT, 8 runs (207 to 214 atoms): 151 to 235 s each on one shared H100.", "r²SCAN+rVV10 single point, with a search for lower electronic states, 8 runs (171 to 214 atoms): 1,613 to 8,150 s each on 16 vCPUs (AMD EPYC, Intel Xeon).", "r²SCAN+rVV10 search for a saddle in the DFT code, with the learned potential PET-MAD choosing the steps, 8 runs (207 to 214 atoms): 834 to 7,806 s each on 16 vCPUs (AMD EPYC, Intel Xeon).", "r²SCAN+rVV10 search for a saddle in the DFT code, with the learned potential PET-MAD choosing the steps (214 atoms): 2,593 s on 32 vCPUs (AMD EPYC).", "r²SCAN+rVV10 single point, with a search for lower electronic states, 7 runs (207 to 214 atoms): 610 to 2,438 s each on 32 vCPUs (AMD EPYC, Intel Xeon).", "r²SCAN+rVV10 relaxation, with the learned potential PET-MAD choosing the steps, 2 runs (207 to 214 atoms): 840 to 937 s each on 32 vCPUs (AMD EPYC, Intel Xeon).", "a run of the DFT code that needed more memory, 16 runs (207 to 214 atoms): 1,097 to 3,961 s each on 16 vCPUs (AMD EPYC, Intel Xeon).", "rev-vdW-DF2 single point, with a search for lower electronic states, 2 runs (171 to 178 atoms): 655 to 756 s each on 16 vCPUs (AMD EPYC).", "optB88-vdW single point, with a search for lower electronic states, 2 runs (171 to 178 atoms): 840 to 943 s each on 16 vCPUs (AMD EPYC).", "rev-vdW-DF2 single point of a molecule in the DFT code, with a search for lower electronic states (36 atoms): 27 s on 16 vCPUs (AMD EPYC).", "optB88-vdW single point of a molecule in the DFT code, with a search for lower electronic states (36 atoms): 40 s on 16 vCPUs (Intel Xeon).", "rev-vdW-DF2 single point, with a search for lower electronic states (214 atoms): 699 s on 60 vCPUs (AMD EPYC).", "optB88-vdW single point, with a search for lower electronic states, 10 runs (207 to 214 atoms): 614 to 1,902 s each on 32 vCPUs (AMD EPYC, Intel Xeon).", "rev-vdW-DF2 single point, with a search for lower electronic states, 9 runs (207 to 214 atoms): 523 to 1,680 s each on 32 vCPUs (AMD EPYC, Intel Xeon)."]}